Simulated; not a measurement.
{"formula": "ScCu5Zn7", "space_group": "Imm2", "property": "plasma frequency and Fermi velocity", "method": {"name": "r²SCAN", "program": "The DFT code and BoltzTraP2 26.3.1", "known_error": "In our tests on 28 metals, its plasma frequencies missed the measured ones by 13% in the median and were mostly too high, most of all in the magnets Fe and FeSn, at 1.7 and 2.6 times the measured."}, "notes": ["BoltzTraP2 interpolated the bands from 1408 irreducible k-points. The sums over the Fermi surface are at 300 K, without spin–orbit coupling. The plasma frequency is Drude's, unscreened. All electrons are taken to have one mean free path λ, which isn't calculated. Correlations that make electrons heavier are left out."], "structure": {"cell": {"a": 4.892, "b": 8.543, "c": 8.49}, "sites": [["Sc", "2a", 0, 0, 0], ["Cu", "2b", 0, 0.5, 0.2892], ["Cu", "8e", 0.2487, 0.2496, 0.7602], ["Zn", "2a", 0, 0, 0.3493], ["Zn", "2a", 0, 0, 0.6607], ["Zn", "2b", 0, 0.5, 0.7249], ["Zn", "4d", 0, 0.293, 0.5071], ["Zn", "4d", 0, 0.3467, 0.0138]], "relaxed_in": "r²SCAN", "starting_structure": "a calculated one from the Alexandria database"}, "values": {"plasma_frequency_eV": 4.44, "rms_fermi_velocity_1e5_m_per_s": 5.14, "resistivity_times_mean_free_path_1e-16_ohm_m2": 14.1, "lowest_plasma_frequency_eV": 4.35, "highest_plasma_frequency_eV": 4.51, "resistivity_times_mean_free_path_along_best_axis_1e-16_ohm_m2": 13.6, "resistivity_times_mean_free_path_along_worst_axis_1e-16_ohm_m2": 15.0}, "ground_state": {"method": "r²SCAN", "program": "dft", "energy_above_hull_meV_per_atom": 6, "magnetic_order": "none"}, "notes_on_the_results": {"notes": ["The plasma frequency is 4.51 eV along a, 4.47 along b and 4.35 along c, with a root mean square of 4.44. On their own k-mesh, these sums have 0.39 states per eV and atom at the Fermi level.", "The resistivity times λ is 13.6 × 10⁻¹⁶ Ω m² along a, 14.0 along b and 15.0 along c, with a harmonic mean of 14.1."]}, "run_times": {"this_property": ["r²SCAN single point with band energies, 8 runs (13 atoms, 256 k-points): from 24 s (bands at 320 k-points) to 1.7 min (bands at 704 k-points) on 16 vCPUs, summing to 6.8 min.", "BoltzTraP2, band interpolation and Boltzmann transport, 4 runs (13 atoms, 8 bands): from 5 s (89 irreducible k-points) to 15 s (1,408 irreducible k-points) on 4 vCPUs (Intel Xeon), summing to 36 s.", "Together these used 1.9 vCPU-hours."]}}